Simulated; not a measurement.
{"formula": "Ti6IrZn", "space_group": "Pm-3", "property": "electric field gradients and quadrupole couplings", "method": {"name": "r²SCAN", "program": "dft", "known_error": "In our tests on 74 crystals, none a known magnet or with a U, 83 quadrupole couplings lay typically 10% from the measured ones, but small ones can be far off, and in four salts with nearly degenerate d orbitals Fe's Mössbauer splittings were mostly 1.6 to 3 times too large."}, "notes": ["The gradients are for atoms at rest. Vzz is the tensor's principal value of largest size. A coupling is the size of eQVzz/h, for the isotope's tabulated quadrupole moment Q (Stone, IAEA, INDC(NDS)-0833, 2021).", "Spin–orbit coupling is left out, which can move the gradients at and beside Ir. In our tests it moved some heavy elements' by next to nothing, and Bi's in Bi₂Se₃ by over half.", "The gradients are those of the magnetic state, whose order, uneven filling of the orbitals or slight distortion can give a site a gradient or an asymmetry that the structure's symmetry forbids. Where it makes a site's atoms differ, the largest is given. An NQR line leaves out the hyperfine field of that order, which would split it.", "The remaining notes are on the crystal's structure and ground state.", "r²SCAN can give a metal moments that are too large, or that the real one lacks, and can choose the wrong order."], "caution": "The crystal's structure or ground state is in some doubt; see the notes after the results.", "structure": {"cell": {"a": 5.029}, "sites": [["Ti", "6f", 0.2499, 0, 0.5], ["Ir", "1a", 0, 0, 0], ["Zn", "1b", 0.5, 0.5, 0.5]], "relaxed_in": "r²SCAN", "starting_structure": "a calculated one from the Open Quantum Materials Database"}, "values": {"sites": {"Ti": {"Vzz_1e21_V_per_m2": 5.16, "asymmetry": 0.77, "Vzz_axis": "along ⟨100⟩ (towards a neighbouring Ti)", "isotope": "49Ti", "quadrupole_coupling_size_MHz": 30.8, "highest_NQR_line_MHz": 6.19}, "Ir": {"Vzz_1e21_V_per_m2": 0.0}, "Zn": {"Vzz_1e21_V_per_m2": 0.0}}}, "ground_state": {"method": "r²SCAN", "program": "dft", "energy_above_hull_meV_per_atom": 16, "magnetic_order": "ferromagnetic", "kind_of_order_is_decided_in_this_method": false}, "notes_on_the_results": {"notes": ["The remaining notes are on the crystal's structure and ground state.", "The magnetic order is undecided, since the lowest states are too close to rank with confidence."]}, "run_times": {"this_property": ["r²SCAN single point with electric field gradients, 2 runs (8 atoms, spin-polarised): 19 s (1,458 k-points) and 38 s (3,456 k-points) on 16 vCPUs (AMD EPYC)."]}}